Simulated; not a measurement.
{"formula": "PbPtNpO6", "space_group": "P-31c", "property": "magnetic ground state among collinear orders", "method": {"name": "r²SCAN", "program": "dft", "known_error": "On compounds of Ce, Yb and the actinides in our tests, it told rightly whether a magnet has a net moment or is an antiferromagnet in 29 of 41, and gave moments to 30 of 43 that have no magnetic order."}, "notes": ["The moments are spins alone, and a site's is that within a sphere whose radius is about 0.4 of its atom's shortest bond.", "The values with spin–orbit coupling rest on a further run, with no atom moved and the spins started along c. All the others leave it out. A small change in an actinide's spin doesn't show that the coupling matters little.", "A partly filled 5f shell has several states in r²SCAN, and a calculation can end in one that is up to 0.1 eV per atom above the lowest, with another gap and another ranking of the magnetic orders.", "The moments on neptunium are the spins alone, without the orbital moment, which opposes the spin and is usually as large or larger. The real moments on neptunium, and their order, may be quite different, or they may vanish.", "r²SCAN puts the filled 5f levels of neptunium too high and the empty ones too low, so the real gap may be much wider than r²SCAN's, as it was by 1.5 to 2 eV in our tests of three dioxides.", "With spin–orbit coupling a gap in r²SCAN is usually too narrow, so it needn't be nearer the real one than the gap without."], "caution": "Some of these results are doubtful; see the notes after them.", "values": {"magnetic_order": "antiferromagnetic", "kind_of_order_is_decided_in_this_method": false, "net_moment_μB_per_formula_unit": 0.0, "site_moments_μB": {"Np": [1.07, -1.07], "O": [0.05, -0.05]}, "with_spin_orbit": {"sizes_of_spin_moments_μB": {"Np": 0.98}}, "without_it_on_the_same_k_points": {"sizes_of_spin_moments_μB": {"Np": 1.07}}, "list_of_orders": [{"order": "spins opposed in 2/3 of the Np–Np pairs at 5.33 Å and 1/3 at 6.34 Å", "energy_meV_per_magnetic_atom": -0.5}, {"order": "the ground state's order (spins opposed in none of the Np–Np pairs at 5.33 Å and all at 6.34 Å)", "energy_meV_per_magnetic_atom": -0.4}, {"order": "spins opposed in 2/3 of the Np–Np pairs at 5.33 Å and half at 6.34 Å", "energy_meV_per_magnetic_atom": -0.3}, {"order": "spins opposed in none of the Np–Np pairs at 5.33 Å and half at 6.34 Å", "energy_meV_per_magnetic_atom": -0.2}, {"order": "parallel spins", "energy_meV_per_magnetic_atom": 0}]}, "structure": {"cell": {"a": 5.329, "c": 11.079}, "sites": [["Pb", "2b", 0, 0, 0], ["Pt", "2c", "1/3", "2/3", 0.25], ["Np", "2d", "2/3", "1/3", 0.25], ["O", "12i", 0.0087, 0.3637, 0.1479]], "relaxed_in": "r²SCAN", "starting_structure": "a calculated one from the Alexandria database"}, "ground_state": {"method": "r²SCAN", "program": "dft", "energy_above_hull_meV_per_atom": 54}, "notes_on_the_results": {"notes": ["By their coarse meshes of k-points, the list's energies can be several meV off.", "The lowest orders that were compared lie within 1 meV per magnetic atom of each other, so in this method the crystal would order only below about 10 K, if at all, unless other pairs of spins couple more strongly.", "The magnetic order is undecided, since the lowest states are too close to rank with confidence. One of them has a net moment of 1.0 μB per formula unit, and the values are for another. Spins are parallel out to 5.33 Å, and opposed in all of the Np–Np pairs at 6.34 Å and in all at 8.28 Å. The spins form alternating (001) layers, 5.5 Å apart.", "This is the lowest state found from seven collinear starts. The list's distances and energies, per Np, are from rougher runs with fewer k-points, on the structure relaxed from parallel spins. With the full k-points, and relaxed only where that promised a gain, this state lies 0.4 meV per Np below parallel spins. Relaxing this order promised next to no gain, so its structure is the one to which the parallel start relaxed. The order that is lowest in the list has no final run to set against this one, so the pattern of the opposed spins is in doubt. The gap depends on the order: in r²SCAN and on the same k-points, another state, with a net moment of 1.0 μB per formula unit, has a gap that is 0.08 eV narrower. The list leaves out further states, from 0.0 up."]}}